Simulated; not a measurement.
{"material": "amorphous SiO₂/largely crystalline HfO₂ with an oxide layer of 75% Ga and 25% Al", "family": "dipole layers between amorphous silica and largely crystalline hafnia", "design": {"dopant": "Al", "codopant": "Ga", "share": 75}, "added_cations_1e14_per_cm2": {"Al": 1.81, "Ga": 5.44}, "method": "Learned potentials made this structure. NEP89 quenched the two films, and PET-MAD relaxed them, and then, with every mass set to 25 u, melted the middle of the stack at 5000 K, held it at 3200 K for 4.5 ps, cooled it to 1400 K in 9 ps and then to 100 K, and relaxed it. r²SCAN at 500 eV (PAW, Γ point, dipole correction) then relaxed it for up to 12 steps, towards 0.12 eV/Å. Atoms tagged 0 stayed where the potentials put them, and those tagged 2 moved as one body. The undoped stacks' and crystalline oxides' values were calculated beforehand in the DFT code, with the same PAW files. A threshold shift is the vacuum step of a blank, which is the same stack with a layer of HfO₂, less this stack's.", "check_against_measurements": "This method missed its check: for six elements, differences between mean shifts were 0.32 V off, where 0.25 was allowed and predicting no change gives 0.44. That supports a large change's direction, and not its size. The other quantities are unchecked. Measured with Al alone, in other stacks: +40 mV for each 10¹⁴/cm² (Suarez-Segovia et al., IEEE Electron Device Letters), and +0.12 V for 0.56 nm of its oxide (Zheng et al., IEEE Transactions on Electron Devices, 2022). No measured shift was compared for Ga.", "limits": "There is no silicon channel, gate metal or fixed charge, and the layer was put at the interface by hand. The potentials have no explicit long-range electrostatics. PET-MAD's energies favour large dipoles more than r²SCAN's do, so it probably exaggerates differences between layers. The slab's free faces can set its gap. The melt's height is fixed by an assumed volume for each oxide, which the added thickness mostly repeats.", "note": "This is one small glass. Its step scatters from glass to glass by 0.6 to 1.2 V, depending on the layer, so only the mean of many is a prediction. A state's shares are as the DFT code divides it among the atoms, and another division would give other shares.", "zero_of_the_shifts": "The blank only adds HfO₂ to HfO₂, which should shift nothing, yet its vacuum step lies 0.26 ± 0.05 V from that of the stack with no layer, for an unknown cause. So the zero of these shifts is unsure by about that much, and those from the blank were mostly more negative than the measured ones.", "threshold_shift_of_all_cells_V": {"mean": 0.098, "standard_error": 0.073, "cells": 128, "mean_from_the_stack_with_no_layer": 0.363}, "r2SCAN": {"vacuum_step_hafnia_less_silica_eV": -2.424, "slab_gap_eV": 4.028, "highest_filled_state_shares": {"O": 0.95, "Si": 0.02, "Hf": 0.01, "Ga": 0.02, "Al": 0.0}, "lowest_empty_state_shares": {"O": 0.4, "Si": 0.0, "Hf": 0.6, "Ga": 0.0, "Al": 0.0}, "threshold_shift_V": 0.518, "largest_force_left_eV_per_angstrom": 0.08, "dopants": {"Al": {"effective_coordination_number": 4.4, "oxygen_bond_angstrom": 1.787, "share_of_its_oxygens_on_Si": 0.56, "share_of_its_oxygens_on_Hf": 0.33}, "Ga": {"effective_coordination_number": 3.91, "oxygen_bond_angstrom": 1.863, "share_of_its_oxygens_on_Si": 0.35, "share_of_its_oxygens_on_Hf": 0.47}}, "Si_O_Si_bridges": 42, "oxygens_on_one_Si": 12, "O_O_bonds": 0}, "structure_from_the_learned_potentials": {"cell_angstrom": [10.5, 10.5, 29.0], "elements": "O O O O O Si O Si O O O O Si O Si O Si O Si O O O O Si O Si Si Si O Si O O O Si O Si Si O Si Si O O Si O O Si O Si O O O O O O O Si Si O O O O Si O O O O O O Si O O Si O Hf O O O O Hf Hf O O Hf O O Hf O O Hf O Hf O O O O O Hf O Hf O O O O O O O Hf O O O Hf Hf Hf O O Hf O Hf Hf O O O Hf Hf Hf O O O O O O Hf Hf Hf O O Hf O O O O O O Hf O Ga Ga O O O O Ga Ga Al O O O O Ga O O Ga Al O", "tags": "00010111010101100110000000010110111000000010110111001100010111111011110112222121121122112121222212112222122121122112121222111122211211121111121211111111111111111111", "positions_angstrom": [[1.98, 3.914, 8.163], [7.871, 2.614, 8.281], [5.545, 5.747, 6.785], [7.247, 3.01, 12.859], [4.013, 0.08, 6.205], [0.83, 1.99, 11.924], [4.912, 6.627, 13.03], [2.0, 4.754, 11.502], [9.98, 6.447, 5.403], [9.196, 4.774, 13.068], [4.756, 4.007, 8.552], [6.652, 0.726, 11.757], [0.583, 4.335, 8.892], [7.281, 9.584, 9.864], [2.456, 10.02, 12.594], [0.914, 9.46, 9.142], [7.845, 2.907, 6.666], [1.748, 3.275, 12.138], [1.944, 0.118, 9.747], [8.814, 4.104, 6.145], [8.344, 1.584, 5.83], [6.611, 7.559, 8.462], [1.002, 4.284, 5.749], [5.262, 9.753, 6.821], [1.362, 9.98, 6.629], [8.335, 0.04, 6.353], [10.143, 5.045, 6.244], [7.9, 0.044, 10.999], [5.351, 8.254, 6.197], [4.727, 6.889, 14.615], [9.817, 2.327, 12.309], [2.798, 0.661, 8.456], [7.371, 6.885, 12.351], [7.332, 7.442, 16.105], [1.346, 0.776, 12.95], [9.176, 7.733, 6.042], [5.084, 4.227, 6.983], [10.095, 8.07, 7.338], [2.203, 3.553, 6.575], [0.196, 9.522, 7.694], [6.27, 3.27, 6.415], [4.989, 9.603, 8.408], [6.018, 2.16, 12.19], [9.394, 0.018, 7.608], [8.754, 1.133, 10.182], [4.865, 4.252, 10.181], [2.123, 1.965, 6.27], [5.911, 6.753, 11.714], [8.904, 9.808, 11.998], [5.809, 5.468, 10.71], [6.756, 10.362, 6.692], [8.835, 9.25, 5.424], [5.413, 8.03, 10.777], [3.459, 10.245, 13.807], [10.26, 2.956, 9.065], [2.582, 0.539, 6.857], [6.294, 7.138, 6.915], [2.856, 10.076, 11.013], [7.734, 7.048, 6.234], [5.262, 2.27, 15.867], [8.391, 3.728, 10.669], [8.67, 3.512, 12.275], [5.416, 2.886, 10.852], [1.988, 5.809, 12.699], [1.102, 1.294, 10.484], [10.331, 5.324, 7.846], [3.403, 4.666, 10.723], [0.874, 5.016, 10.332], [8.786, 2.602, 9.578], [4.869, 1.948, 13.244], [3.7, 4.014, 6.167], [6.005, 8.721, 9.421], [5.379, 5.07, 19.952], [1.796, 7.323, 22.069], [5.294, 0.64, 23.597], [0.046, 0.954, 21.771], [5.293, 3.447, 23.535], [0.927, 7.076, 15.598], [8.797, 2.073, 22.064], [3.926, 3.706, 16.151], [10.388, 0.132, 18.106], [1.794, 0.641, 23.592], [3.71, 3.62, 19.506], [6.746, 10.209, 18.285], [5.297, 8.7, 23.543], [5.297, 7.324, 22.074], [2.797, 2.165, 15.158], [8.685, 9.956, 19.84], [3.547, 9.989, 23.168], [1.788, 7.59, 19.902], [0.048, 9.991, 23.167], [3.476, 7.834, 17.646], [3.545, 0.955, 21.777], [8.796, 5.888, 23.594], [5.291, 5.887, 23.597], [7.05, 8.732, 21.592], [1.801, 1.015, 18.322], [0.046, 6.207, 21.775], [8.55, 0.866, 18.46], [5.243, 7.789, 19.8], [1.794, 5.887, 23.59], [3.545, 6.208, 21.774], [1.792, 3.448, 23.53], [7.045, 6.208, 21.782], [1.896, 2.514, 19.91], [3.539, 3.477, 21.58], [0.043, 4.736, 23.159], [4.767, 10.419, 16.024], [0.045, 8.728, 21.589], [8.858, 7.522, 19.919], [10.277, 3.833, 19.47], [3.542, 4.737, 23.161], [5.294, 2.073, 22.068], [8.802, 2.21, 19.918], [9.925, 7.401, 13.5], [7.047, 9.99, 23.173], [5.246, 2.293, 19.856], [1.794, 2.072, 22.061], [7.22, 8.538, 19.421], [1.799, 8.698, 23.538], [8.794, 3.449, 23.533], [0.041, 3.478, 21.576], [1.675, 6.421, 17.482], [5.319, 1.127, 17.609], [10.495, 8.934, 19.495], [0.001, 9.846, 14.815], [7.044, 3.482, 21.582], [7.046, 0.958, 21.783], [8.797, 8.7, 23.546], [4.562, 5.537, 15.532], [5.911, 7.785, 15.335], [7.044, 4.738, 23.166], [6.874, 3.663, 19.352], [3.343, 8.853, 19.521], [3.415, 2.469, 17.806], [8.8, 0.641, 23.594], [5.042, 6.175, 18.282], [0.552, 5.375, 18.635], [8.519, 4.675, 19.22], [1.696, 10.128, 19.779], [3.823, 0.065, 18.597], [3.554, 8.731, 21.587], [0.312, 2.68, 17.863], [8.797, 7.327, 22.074], [8.016, 6.284, 15.237], [1.339, 7.059, 13.784], [3.447, 9.142, 16.078], [3.351, 7.755, 14.84], [7.124, 2.212, 17.891], [2.045, 10.375, 16.489], [6.798, 7.16, 17.698], [0.716, 3.356, 16.161], [10.224, 8.485, 16.048], [4.295, 1.161, 14.67], [10.463, 2.139, 15.176], [0.378, 8.05, 17.746], [1.467, 8.732, 12.791], [1.93, 4.65, 16.244], [10.079, 9.183, 13.123], [3.195, 5.329, 18.46], [8.41, 8.638, 16.356], [1.24, 0.838, 15.005], [8.527, 6.302, 13.523], [5.425, 4.236, 17.722]]}, "structure_after_r2SCAN": {"cell_angstrom": [10.5, 10.5, 29.0], "elements": "O O O O O Si O Si O O O O Si O Si O Si O Si O O O O Si O Si Si Si O Si O O O Si O Si Si O Si Si O O Si O O Si O Si O O O O O O O Si Si O O O O Si O O O O O O Si O O Si O Hf O O O O Hf Hf O O Hf O O Hf O O Hf O Hf O O O O O Hf O Hf O O O O O O O Hf O O O Hf Hf Hf O O Hf O Hf Hf O O O Hf Hf Hf O O O O O O Hf Hf Hf O O Hf O O O O O O Hf O Ga Ga O O O O Ga Ga Al O O O O Ga O O Ga Al O", "tags": "00010111010101100110000000010110111000000010110111001100010111111011110112222121121122112121222212112222122121122112121222111122211211121111121211111111111111111111", "positions_angstrom": [[1.98, 3.914, 8.163], [7.871, 2.614, 8.281], [5.545, 5.747, 6.785], [7.171, 2.861, 12.842], [4.013, 0.08, 6.205], [0.757, 1.914, 11.862], [4.87, 6.462, 12.926], [2.002, 4.645, 11.49], [9.98, 6.447, 5.403], [9.089, 4.63, 13.136], [4.756, 4.007, 8.552], [6.595, 0.605, 11.712], [0.583, 4.335, 8.892], [7.273, 9.566, 9.775], [2.377, 9.916, 12.472], [0.914, 9.46, 9.142], [7.845, 2.907, 6.666], [1.672, 3.184, 12.127], [1.938, 0.11, 9.708], [8.814, 4.104, 6.145], [8.344, 1.584, 5.83], [6.611, 7.559, 8.462], [1.002, 4.284, 5.749], [5.262, 9.753, 6.821], [1.362, 9.98, 6.629], [8.335, 0.04, 6.353], [10.143, 5.045, 6.244], [7.866, 0.009, 10.917], [5.351, 8.254, 6.197], [4.606, 6.816, 14.47], [9.752, 2.226, 12.272], [2.798, 0.661, 8.456], [7.334, 6.836, 12.253], [7.158, 7.465, 15.903], [1.256, 0.648, 12.836], [9.176, 7.733, 6.042], [5.084, 4.227, 6.983], [10.095, 8.07, 7.338], [2.203, 3.553, 6.575], [0.196, 9.522, 7.694], [6.27, 3.27, 6.415], [4.989, 9.603, 8.408], [5.959, 2.041, 12.107], [9.394, 0.018, 7.608], [8.71, 1.135, 10.158], [4.872, 4.182, 10.157], [2.123, 1.965, 6.27], [5.876, 6.699, 11.627], [8.87, 9.738, 11.872], [5.786, 5.433, 10.622], [6.756, 10.362, 6.692], [8.835, 9.25, 5.424], [5.378, 8.012, 10.752], [3.348, 10.101, 13.715], [10.26, 2.956, 9.065], [2.582, 0.539, 6.857], [6.294, 7.138, 6.915], [2.865, 10.049, 10.942], [7.734, 7.048, 6.234], [5.07, 2.189, 15.646], [8.369, 3.705, 10.689], [8.595, 3.393, 12.283], [5.48, 2.813, 10.76], [2.027, 5.667, 12.713], [1.068, 1.268, 10.421], [10.331, 5.324, 7.846], [3.418, 4.505, 10.763], [0.895, 5.0, 10.336], [8.78, 2.608, 9.571], [4.718, 1.829, 13.06], [3.7, 4.014, 6.167], [5.982, 8.709, 9.399], [5.204, 4.952, 19.658], [1.567, 7.173, 21.774], [5.065, 0.49, 23.301], [-0.183, 0.804, 21.475], [5.064, 3.297, 23.239], [0.779, 7.014, 15.441], [8.568, 1.923, 21.769], [3.731, 3.606, 15.91], [10.173, 0.034, 17.853], [1.565, 0.49, 23.296], [3.513, 3.535, 19.226], [6.471, 10.105, 18.075], [5.068, 8.55, 23.248], [5.068, 7.174, 21.778], [2.603, 2.07, 14.946], [8.447, 9.83, 19.553], [3.318, 9.839, 22.873], [1.577, 7.454, 19.593], [-0.182, 9.841, 22.871], [3.261, 7.759, 17.362], [3.316, 0.805, 21.481], [8.567, 5.738, 23.299], [5.062, 5.737, 23.301], [6.821, 8.582, 21.296], [1.593, 0.904, 18.078], [-0.184, 6.057, 21.479], [8.303, 0.713, 18.15], [5.008, 7.643, 19.514], [1.565, 5.737, 23.294], [3.316, 6.057, 21.479], [1.563, 3.297, 23.234], [6.816, 6.058, 21.486], [1.672, 2.386, 19.641], [3.31, 3.327, 21.284], [-0.186, 4.586, 22.864], [4.576, 10.334, 15.859], [-0.184, 8.577, 21.293], [8.617, 7.397, 19.649], [10.062, 3.662, 19.169], [3.313, 4.587, 22.865], [5.065, 1.923, 21.772], [8.566, 2.054, 19.628], [9.905, 7.24, 13.278], [6.818, 9.84, 22.877], [5.029, 2.151, 19.574], [1.565, 1.922, 21.765], [6.984, 8.409, 19.146], [1.57, 8.548, 23.243], [8.565, 3.299, 23.238], [-0.188, 3.328, 21.28], [1.455, 6.339, 17.32], [5.094, 1.056, 17.415], [10.257, 8.849, 19.234], [-0.169, 9.708, 14.606], [6.815, 3.331, 21.286], [6.817, 0.808, 21.488], [8.568, 8.549, 23.251], [4.478, 5.562, 15.548], [5.756, 7.803, 15.11], [6.815, 4.588, 22.87], [6.677, 3.53, 19.081], [3.13, 8.738, 19.23], [3.178, 2.386, 17.541], [8.571, 0.491, 23.298], [4.83, 6.052, 17.951], [0.36, 5.216, 18.422], [8.311, 4.522, 18.883], [1.471, 9.993, 19.516], [3.589, -0.012, 18.39], [3.325, 8.581, 21.291], [0.143, 2.566, 17.57], [8.568, 7.176, 21.779], [7.921, 6.332, 15.082], [1.313, 6.969, 13.668], [3.253, 9.068, 15.792], [3.187, 7.631, 14.593], [6.92, 2.096, 17.607], [1.848, 10.265, 16.268], [6.595, 7.075, 17.443], [0.578, 3.265, 15.88], [10.01, 8.382, 15.843], [4.133, 1.072, 14.496], [10.277, 2.036, 14.947], [0.088, 7.904, 17.538], [1.412, 8.612, 12.605], [1.772, 4.578, 16.018], [10.031, 9.012, 12.907], [2.99, 5.277, 18.276], [8.205, 8.677, 16.216], [1.016, 0.717, 14.819], [8.474, 6.217, 13.398], [5.134, 4.042, 17.513]]}, "run_times": ["melt and quench of 2 cells with the learned potential PET-MAD, 64 runs (164 atoms): 2,758 to 4,999 s each on 4 vCPUs (AMD EPYC, Intel Xeon).", "r²SCAN relaxation, 128 runs (164 atoms): 114 to 558 s each on 16 vCPUs (AMD EPYC, Intel Xeon).", "HSE06 single point, 4 runs (164 atoms): 427 to 525 s each on 16 vCPUs (AMD EPYC)."]}